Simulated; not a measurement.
{"series": "Guests making the same hops into vacancies of amorphous W₄N, in which only the guest changes", "guest": "Li", "host": "amorphous W₄N", "what": "One Li atom on a site of W, hopping into a vacancy of that site's element beside it. A real glass needn't diffuse by vacancies, which can close up, above all when it's warm.", "method": "Plane-wave PAW DFT in our DFT code, in neutral cells at the host's own lattice, with a Gaussian smearing of 0.1 eV and no vibrational terms. r²SCAN relaxed the atoms to about 0.025 eV/Å, and ran climbing-image elastic bands to 0.06, at the one k-point (¼, ¼, ¼) and without the program's default test that a top has only one unstable direction. Its energies are single points with a search for lower electronic states, on a shifted 2×2×2 mesh, with a smooth cutoff centred on 510 eV, and are extrapolated to no smearing. PBEsol and RPBE have the same structures, scaled to the host's volume in that functional, with no relaxation or search of their own, so a very low barrier can come out negative. They start from r²SCAN's state, or for a foreign guest from V to Ni afresh, with a moment on it.", "search": "The learned potential PET-MAD-S 1.6 tried 24 random vacancies, each with up to three of its nearest like atoms. 24 stayed open at both ends of a hop with a barrier, and each took its easiest such hop. r²SCAN ran 12 of them for the host's own atom, and these are among those that it confirmed. So they aren't a fair sample of all its sites, and probably favour that atom over a guest. A guest starts from that atom's band. The potential also relaxed three bowed paths for it, and r²SCAN ran the lowest that went another way, if that was about as low. Other neighbours' hops, and the vacancy's way back round the guest, weren't tried.", "definitions": "The substitution energy is that of exchanging a host atom for the guest, with both elements as reservoirs. It and the binding count from any lower state to which the host relaxed once its atom was put back (host_settled_by_eV). A vacancy's formation energy is against its own element too. The binding is positive where the guest makes the vacancy cheaper to form. The barrier is the path's top over its start. The activation over the host's own atom is the guest's barrier, less that atom's on the same hop and less the binding. An element's reference is its crystal, relaxed in each functional: body-centred cubic Li; body-centred cubic W. A rate is (kT/h) exp(−barrier/kT), with that prefactor assumed, for a guest that is already at the start. It ignores the hop back, and so is no rate of diffusion. Neighbours lie within 0.45 Å of the sum of the two covalent radii. Charges and volumes are Bader's, and are null where the program warned of unstable basins at or beside the guest, and for Be, whose charges proved erratic. Moments are Hirshfeld's, and in a host that is otherwise no magnet a small one on the cell alone may be an artefact. atoms_near lists those within 3.6 Å of the guest, by their x, y and z from it in Å. band is at the one k-point, and gives each image's distance of the guest from its start in Å, and its energy in eV. Of the other bands, an unfinished one was usually stopped as too high, so its top is no saddle, and one to no well ends under 0.05 eV below its top. band's_warnings are the program's own codes. estimated_change_at_a_relaxed_volume_eV comes from the pressures and the bulk modulus, and isn't included in any value.", "lab_check": "This sort of host hasn't been checked. In metallic glasses, changes between guests in the main method's mean activation over the host's own atom missed those in measured activation energies of diffusion by 105% of their size.", "known_errors": "Sites differ, and one guest's barriers in one host scatter by a median 60% of their mean. A missed path leaves a barrier too high. Twice as many bowed paths from another seed moved 48 barriers by a mean of 0.000 eV (0.0% of their mean size). Going from the one k-point to the mesh moved 1309 barriers of voids and vacancies by a mean of 0.05 eV (5% of their mean size), and a 3×3×3 mesh then moved 16 voids' barriers by a mean of 0.02 eV (1% of their mean size). VASP's r²SCAN, on the same structures, differed from 23 barriers by a mean of 0.005 eV (0.5% of their mean size). The test of a top's order left 13 voids' barriers unchanged, 12 of them in metallic glasses. Three more, in trial cells of nitrides, gave no comparison, as the repeat found a lower start. No larger cell was tried.", "the_host": {"cells": "3 periodic cells with no surface, chosen from four or five for a low energy and no strong Bragg peak, though so small a cell can be partly ordered or demixed. Learned potentials quenched them from the melt (NEP89, under 1 GPa, at about 200 and 600 K/ps; PET-MAD-S 1.6 at about 1000 K/ps), with springs to keep hot anions from pairing. The learned PET-MAD-S 1.6 annealed each briefly and kept whichever of 550 or more local disturbances, swaps of unlike atoms among them, lowered it, and r²SCAN relaxed it to about zero stress. Such a glass can still settle further, and a deposited film can be more porous, less pure or crystalline.", "atoms_in_a_cell": {"N": 20, "W": 80}, "in_r²SCAN_without_spin": {"density_g_cm3": 17.42, "one_cell's_rough_bulk_modulus_GPa": 300, "states_at_the_Fermi_level_per_eV_and_atom": 0.53, "mean_Bader_charges_e": {"N": -1.56, "W": 0.39}}}, "over_the_hops": {"on_W_sites": {"substitution_energy_eV": {"count": 4, "mean": {"r²SCAN": 0.68, "PBEsol": 0.73, "RPBE": 0.67}, "r²SCAN's_range": [0.27, 1.14], "r²SCAN's_standard_error": 0.21, "methods'_agreement_beyond_0.05_eV": {"on_each_member's_sign": {"agree": 4, "disagree": 0}, "on_each_pair's_order": {"agree": 5, "disagree": 0, "too_close_to_tell": 1}}}, "activation_over_the_host's_own_atom_eV": {"count": 1, "mean": {"r²SCAN": -1.2, "PBEsol": -0.98, "RPBE": -1.06}, "methods'_agreement_beyond_0.05_eV": {"on_each_member's_sign": {"agree": 1, "disagree": 0}}}}}, "hops": [{"hop": 1, "cell": 1, "between_sites_of": "W", "no_barrier": "The guest hardly rests at its start, as its path rises by under 0.05 eV, on the band or in the single points.", "no_binding": "The pair falls from its start with hardly any barrier, so that is no resting place.", "substitution_energy_eV": {"r²SCAN": 1.14, "PBEsol": 1.14, "RPBE": 1.08}, "barrier_of_the_host's_own_atom_eV": {"r²SCAN": 1.49, "PBEsol": 1.36, "RPBE": 1.4}, "vacancy's_formation_energy_with_no_guest_eV": {"r²SCAN": 2.78, "PBEsol": 2.84, "RPBE": 2.61}, "in_r²SCAN": {"with_no_vacancy": {"distance_from_the_site_Å": 0.1, "neighbours": {"W": {"count": 12, "shortest_Å": 2.54, "mean_Å": 2.76}}, "charge_e": 0.81, "volume_Å³": 2.6, "moment_μB": 0.0}, "at_the_start": {"neighbours": {"W": {"count": 11, "shortest_Å": 2.52, "mean_Å": 2.84}}, "charge_e": 0.82, "volume_Å³": 3.0, "moment_μB": 0.0, "atoms_near": "W -1.33 -1.61 1.41; W 1.58 1.38 -1.66; W -0.55 -0.22 -2.62; W 2.64 0.07 0.54; W -0.78 2.43 -1.12; W 0.68 0.09 2.73; W -2.69 -0.43 -0.73; W 1.18 2.43 1.08; W 1.95 -1.58 -1.58; W -0.60 -2.64 -1.31; W 1.81 -2.15 1.78"}}}, {"hop": 2, "cell": 1, "between_sites_of": "W", "doubts": ["Some of these results are doubtful; see the notes after them."], "substitution_energy_eV": {"r²SCAN": 0.37, "PBEsol": 0.53, "RPBE": 0.35}, "activation_over_the_host's_own_atom_eV": {"r²SCAN": -1.2, "PBEsol": -0.98, "RPBE": -1.06}, "barrier_of_the_host's_own_atom_eV": {"r²SCAN": 0.72, "PBEsol": 0.54, "RPBE": 0.64}, "vacancy's_formation_energy_with_no_guest_eV": {"r²SCAN": 2.78, "PBEsol": 2.98, "RPBE": 2.64}, "in_r²SCAN": {"with_no_vacancy": {"distance_from_the_site_Å": 0.2, "neighbours": {"N": {"count": 2, "shortest_Å": 1.97, "mean_Å": 1.98}, "W": {"count": 11, "shortest_Å": 2.68, "mean_Å": 2.9}}, "charge_e": 0.85, "volume_Å³": 2.8, "moment_μB": 0.0}, "at_the_start": {"neighbours": {"N": {"count": 2, "shortest_Å": 1.96, "mean_Å": 1.97}, "W": {"count": 10, "shortest_Å": 2.72, "mean_Å": 2.95}}, "charge_e": 0.85, "volume_Å³": 3.0, "moment_μB": 0.0, "atoms_near": "N 0.75 1.16 -1.39; N 0.02 -1.96 -0.28; W -0.90 2.32 -1.09; W -0.01 -2.07 1.87; W -0.88 0.45 2.68; W 0.29 2.48 1.40; W -2.07 -2.01 0.10; W 2.09 -1.99 -0.21; W -0.23 0.18 -2.99; W 2.57 0.43 -1.58; W -2.80 0.21 -1.41; W -1.08 -2.08 -2.27; W -2.73 1.94 1.04"}, "at_the_top": {"neighbours": {"N": {"count": 2, "shortest_Å": 1.96, "mean_Å": 1.98}, "W": {"count": 10, "shortest_Å": 2.75, "mean_Å": 2.95}}, "charge_e": 0.85, "volume_Å³": 3.0, "moment_μB": 0.0, "atoms_near": "N 0.69 1.15 -1.43; N -0.11 -1.97 -0.30; W -0.95 2.32 -1.13; W -0.11 -2.10 1.84; W 0.19 2.47 1.38; W -0.97 0.45 2.65; W 1.97 -2.05 -0.25; W -2.22 -1.83 0.16; W 2.49 0.38 -1.61; W -0.28 0.17 -3.02; W -2.76 0.26 -1.56; W -1.16 -2.08 -2.24; W -2.84 1.86 0.97"}, "moving_most_across_the_top": "N, 4.0 Å from the guest", "at_the_end": {"neighbours": {"W": {"count": 12, "shortest_Å": 2.68, "mean_Å": 2.99}}, "charge_e": 0.85, "volume_Å³": 3.3, "moment_μB": 0.0}, "jump_Å": 2.1, "neighbours_left_behind": 7, "other_atoms_that_moved_over_1_Å": [], "band": [[0.0, 0.0], [0.1, 0.13], [0.2, 0.05], [0.2, -0.07], [0.6, -0.1], [1.1, -0.16], [1.7, -0.31], [2.0, -0.35], [2.1, -0.22], [2.1, -0.04], [2.1, -0.02]], "band's_warnings": ["neb_end_point"], "moved_with_spin": false, "rise_in_the_cell's_pressure_from_start_to_top_GPa": -0.35, "estimated_change_at_a_relaxed_volume_eV": {"barrier": -0.02}}, "notes_on_the_results": {"doubts": ["Between its ends the band dips 0.3 eV below both, so the barrier isn't that of leaving the lowest state on the way."]}}, {"hop": 3, "cell": 2, "between_sites_of": "W", "no_barrier": "From both sites the guest relaxed to within 1 Å of one place, so it makes no hop between them.", "no_binding": "The guest's places with and without the vacancy are 1.5 Å apart, so the difference between two sites might count as binding.", "doubts": ["At the start, the guest lies over 1 Å from its place in the hop of the host's own atom."], "substitution_energy_eV": {"r²SCAN": 0.96, "PBEsol": 1.07, "RPBE": 0.96}, "barrier_of_the_host's_own_atom_eV": {"r²SCAN": 0.39, "PBEsol": 0.3, "RPBE": 0.37}, "vacancy's_formation_energy_with_no_guest_eV": {"r²SCAN": 1.91, "PBEsol": 2.06, "RPBE": 1.84}, "in_r²SCAN": {"with_no_vacancy": {"distance_from_the_site_Å": 0.0, "neighbours": {"W": {"count": 11, "shortest_Å": 2.54, "mean_Å": 2.81}}, "charge_e": 0.82, "volume_Å³": 2.9, "moment_μB": 0.0}, "at_the_start": {"neighbours": {"W": {"count": 8, "shortest_Å": 2.84, "mean_Å": 3.02}}, "charge_e": 0.86, "volume_Å³": 3.6, "moment_μB": 0.0, "atoms_near": "W 2.16 1.84 0.13; W -0.14 2.33 -1.63; W -0.89 -2.69 0.42; W 1.70 -1.25 1.94; W -2.13 -1.29 -1.51; W -0.25 3.10 0.82; N -3.20 0.34 -0.52; W 0.35 -2.51 -2.08; W -0.39 0.36 -3.26; W -2.60 2.11 0.41; W -3.08 -0.66 1.27; W -1.59 1.25 2.76; W 2.44 0.91 -2.37; W 1.31 1.83 2.74"}}}, {"hop": 4, "cell": 3, "between_sites_of": "W", "no_barrier": "From both sites the guest relaxed to within 1 Å of one place, so it makes no hop between them.", "no_binding": "The guest's places with and without the vacancy are 2.4 Å apart, so the difference between two sites would count as binding.", "doubts": ["At the start, the guest lies over 1 Å from its place in the hop of the host's own atom."], "substitution_energy_eV": {"r²SCAN": 0.27, "PBEsol": 0.18, "RPBE": 0.31}, "barrier_of_the_host's_own_atom_eV": {"r²SCAN": 0.61, "PBEsol": 0.49, "RPBE": 0.56}, "vacancy's_formation_energy_with_no_guest_eV": {"r²SCAN": 2.11, "PBEsol": 2.2, "RPBE": 1.99}, "in_r²SCAN": {"with_no_vacancy": {"distance_from_the_site_Å": 0.4, "neighbours": {"N": {"count": 1, "shortest_Å": 1.98, "mean_Å": 1.98}, "W": {"count": 8, "shortest_Å": 2.63, "mean_Å": 2.79}}, "charge_e": 0.83, "volume_Å³": 3.0, "moment_μB": 0.0}, "at_the_start": {"neighbours": {"N": {"count": 1, "shortest_Å": 2.13, "mean_Å": 2.13}, "W": {"count": 11, "shortest_Å": 2.89, "mean_Å": 3.04}}, "charge_e": 0.86, "volume_Å³": 3.5, "moment_μB": 0.0, "atoms_near": "N -0.65 1.50 -1.37; W -0.31 -0.79 2.77; W -0.75 -0.02 -2.85; W -0.19 2.03 2.18; W 1.81 -1.38 -1.98; W -2.48 1.71 -0.28; W -0.51 -2.56 -1.56; W 1.26 1.58 -2.28; W -2.62 -0.19 1.57; W -2.78 -1.01 -0.85; N 1.74 2.56 -0.48; W -0.20 3.18 -0.18; W -1.39 -2.70 1.03; W 3.19 1.16 -0.28"}}}], "run_times": ["r²SCAN relaxations and elastic bands in our DFT code, for a hop into a vacancy, 3 runs (99 atoms): 30 to 52 s each on one H200.", "searches for lower electronic states, and single points in r²SCAN, PBEsol and RPBE, in our DFT code, 7 runs (99 to 100 atoms): 28 to 94 s each on one H200.", "a search for paths on the learned potential PET-MAD-S 1.6, 4 runs (99 atoms): 35 to 573 s each on 4 vCPUs (AMD EPYC, Intel Xeon).", "r²SCAN relaxations and elastic bands in our DFT code, for a hop into a vacancy, 5 runs (99 atoms): 16 to 42 s each on one H100.", "searches for lower electronic states, and single points in r²SCAN, PBEsol and RPBE, in our DFT code, 8 runs (99 to 100 atoms): 30 to 91 s each on one H100.", "r²SCAN relaxations in our DFT code, of a guest on the host's site, 4 runs (100 atoms): 137 to 1,012 s each on 8 vCPUs (AMD EPYC, Intel Xeon).", "r²SCAN relaxation of an element's crystal in our DFT code, 2 runs (1 atoms): 8 to 9 s each on 8 vCPUs (AMD EPYC).", "PBEsol relaxation of an element's crystal in our DFT code, 2 runs (1 atoms): 7 s each on 8 vCPUs (AMD EPYC).", "RPBE relaxation of an element's crystal in our DFT code, 2 runs (1 atoms): 6 to 8 s each on 8 vCPUs (AMD EPYC)."]}